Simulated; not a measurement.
{"reaction": "Be(NH2)2 → Be(NH2) + NH2", "what": "Loss of NH2 from diamidoberyllium as a radical, in the gas", "ligands": {"NH2": "amido"}, "about": "Each species is calculated as one uncharged molecule in vacuum, in its lowest form found, whatever its form in a real solid, liquid or vapour. Molecules are chosen to fill series, and some have never been made.", "series": ["Loss of NH2 from M(NH2)2 as a radical, in the gas", "Loss of X from BeX2 as a radical, in the gas"], "method": {"program": "The DFT code, in Gaussian basis sets, with all electrons and scalar relativity (X2C).", "structures": "Shapes, conformers and spins were searched with the learned potential OrbMol-v2. The lowest few of each spin were then relaxed in PBE0-D3(BJ), which also gave the harmonic vibrations. That used x2c-TZVPPall on C and H, and the energies' basis on other atoms.", "energies": "Single points on those structures, each with a search for lower electronic states, in x2c-TZVPPall (quadruple zeta from K on) with added diffuse functions, and with no counterpoise correction. Open shells are unrestricted, and so is a singlet where that lowers it. Each species has the spin that is lowest in ωB97M-V, which is the main method. ωB97M(2) is a double hybrid.", "CCSD(T)": "On restricted Hartree–Fock orbitals, in x2c-TZVPPall, plus MP2's change on going to x2c-QZVPPall with added diffuse functions. Hf to Hg instead have cc-pwCVTZ-PP and cc-pwCVQZ-PP, with core potentials. The valence is correlated, with any shells just under it, and the rest is frozen. It isn't extrapolated to a complete basis.", "thermal_terms": "An ideal gas at 1 bar, of rigid rotors with PBE0-D3(BJ)'s unscaled harmonic vibrations. The entropy of modes under about 100 cm⁻¹ is damped by Grimme's formula. Only one conformer counts, so entropies and free energies of floppy molecules are rough. All the methods share these terms, and the spin–orbit shift.", "charges_and_bond_orders": "Intrinsic charges and spin populations come from the DFT code's own form of intrinsic atomic orbitals, and bond orders are Wiberg–Mayer indices in similar orbitals.", "spin_orbit_coupling": "Only degenerate radicals' first-order lowering is counted, from their PBE0 orbitals, or for a free atom from the DFT code's built-in PBE atom."}, "check_against_measurements": "This reaction counts as unchecked, as the check had too few cases like it. On 36 measured main-group bond enthalpies (nearly all to H, halogens or alkyls, and none of them to Ga or In), ωB97M-V is off by a mean of 10 kJ/mol (3.1%), and passes the marks that were set beforehand.", "check_of_the_search": "Of 139 random reactions that were searched again, with 2.5 times the effort and other random starts, 0 of 263 species and 2 of 32 saddles came out over 4 kJ/mol lower. The largest fall in a barrier was 41 kJ/mol (13%). The reaction enthalpies moved by a mean of 0.1 kJ/mol (0.04%). That leaves out 1 whose repeat hadn't ended.", "products_less_reactants": {"enthalpy_at_298_K_kJ_per_mol": {"ωB97M-V": 500.5, "PBE0-D3(BJ)": 470.7, "r²SCAN-D4": 460.5, "ωB97M(2)": 484.9, "CCSD(T)": 487.5}, "agreement": "The 5 values agree on its sign. They span 40 kJ/mol, or 8% of ωB97M-V's.", "its_parts_kJ_per_mol": {"ωB97M-V electronic energy": 516.6, "spin–orbit shift": 0.0, "PBE0-D3(BJ) zero-point energy": -21.2, "heating to 298 K": 5.1}, "PBE0-D3(BJ)_entropy_at_298_K_J_per_mol_K": 158, "ωB97M-V_Gibbs_energy_at_1_bar_kJ_per_mol": {"298 K": 453, "500 K": 422, "700 K": 391}, "D3(BJ)_dispersion's_part_of_PBE0's_value_kJ_per_mol": 2.1}, "the_broken_bond_in_PBE0-D3(BJ)": {"ligand": "NH2", "distances_Å": {"Be–N": 1.507}, "bond_order": 0.53, "relaxed_force_constant_N_per_m": 441, "ligand's_intrinsic_charge_e": -0.79, "ligand's_Bader_charge_e": -0.86, "electronic_energy_to_part_the_unrelaxed_fragments_kJ_per_mol": 489, "their_relaxation_afterwards_kJ_per_mol": {"the rest": 0, "the ligand": -3}}, "ceilings_on_the_rate": {"method": "A rough ceiling, as no path was searched: the equilibrium constant, times the rate at which the two products would rejoin if every collision of hard spheres 5 Å across did so, and at most kT/h. A barrier to rejoining, a change of spin or the need to line up makes the real rate lower, perhaps by powers of ten. It's the forward rate alone, in the high-pressure limit, so a small molecule at a reactor's pressure can be far slower, and a surface far faster. The rates aren't checked against measurements, and an error of 10 kJ/mol changes one 8-fold at 300 °C. The methods share their entropies, whose error can be tenfold too, and isn't in the spread.", "200 °C": {"log10_of_the_rate_per_s": {"ωB97M-V": -36.9, "PBE0-D3(BJ)": -33.7, "r²SCAN-D4": -32.5, "ωB97M(2)": -35.2, "CCSD(T)": -35.5}, "spread_across_methods_in_powers_of_ten": 4.4, "in_ωB97M-V": {"set_by": "the products' parting", "ΔH_kJ_per_mol": 500, "log10_of_the_prefactor_of_exp(−ΔH/RT)_per_s": 18.2}}, "300 °C": {"log10_of_the_rate_per_s": {"ωB97M-V": -27.4, "PBE0-D3(BJ)": -24.6, "r²SCAN-D4": -23.7, "ωB97M(2)": -25.9, "CCSD(T)": -26.2}, "spread_across_methods_in_powers_of_ten": 3.6, "in_ωB97M-V": {"set_by": "the products' parting", "ΔH_kJ_per_mol": 499, "log10_of_the_prefactor_of_exp(−ΔH/RT)_per_s": 18.1}}, "400 °C": {"log10_of_the_rate_per_s": {"ωB97M-V": -20.6, "PBE0-D3(BJ)": -18.3, "r²SCAN-D4": -17.5, "ωB97M(2)": -19.4, "CCSD(T)": -19.6}, "spread_across_methods_in_powers_of_ten": 3.1, "in_ωB97M-V": {"set_by": "the products' parting", "ΔH_kJ_per_mol": 498, "log10_of_the_prefactor_of_exp(−ΔH/RT)_per_s": 18.0}}}, "species": [{"species": "Be(NH2)2", "name": "diamidoberyllium", "formula": "H4BeN2", "spin": "singlet", "starts_relaxed": {"by the learned potential": 32, "by DFT, until clearly higher": 3}, "in_PBE0-D3(BJ)": {"bonds_to_the_centre": [{"ligand": "NH2", "count": 2, "distances_Å": {"Be–N": 1.507}, "bond_order": 0.53, "relaxed_force_constant_N_per_m": 441, "ligand's_intrinsic_charge_e": -0.79}], "angles_degrees": {"N–Be–N": [180]}, "centre's_charge_e": {"intrinsic": 1.57, "Bader": 1.71}, "dipole_moment_D": 0.0, "highest_filled_level_eV": -7.1, "orbital_gap_eV": 6.68, "zero_point_energy_kJ_per_mol": 137.3, "entropy_at_298_K_J_per_mol_K": 265, "strongest_harmonic_infrared_bands_[cm⁻¹,km/mol]": [[380, 318], [694, 139], [1426, 242], [1581, 231], [3709, 50]], "atoms_Å": "Be 0.000 0.000 0.000; N 0.449 0.116 -1.434; H 1.050 -0.535 -1.909; H 0.195 0.857 -2.065; N -0.449 -0.116 1.434; H -1.278 -0.591 1.747; H 0.034 0.270 2.227"}}, {"species": "Be(NH2)", "name": "amidoberyllium", "formula": "H2BeN", "spin": "doublet", "⟨S²⟩_in_ωB97M-V": 0.751, "starts_relaxed": {"by the learned potential": 16, "by DFT, until clearly higher": 3}, "in_PBE0-D3(BJ)": {"bonds_to_the_centre": [{"ligand": "NH2", "count": 1, "distances_Å": {"Be–N": 1.497}, "bond_order": 0.47, "relaxed_force_constant_N_per_m": 448, "ligand's_intrinsic_charge_e": -0.9}], "centre's_charge_e": {"intrinsic": 0.9, "Bader": 0.88}, "centre's_intrinsic_spin_population": 0.9, "dipole_moment_D": 1.11, "highest_filled_level_eV": -5.57, "orbital_gap_eV": 4.07, "zero_point_energy_kJ_per_mol": 65.7, "entropy_at_298_K_J_per_mol_K": 228, "strongest_harmonic_infrared_bands_[cm⁻¹,km/mol]": [[408, 146], [1146, 83], [1559, 82], [3605, 20], [3689, 39]], "atoms_Å": "Be 0.000 0.000 0.000; N 0.626 0.972 -0.952; H 1.331 0.746 -1.635; H 0.407 1.954 -1.008"}}, {"species": "NH2", "name": "aminyl radical", "formula": "H2N", "smiles": "[NH2]", "spin": "doublet", "⟨S²⟩_in_ωB97M-V": 0.753}], "run_times": ["search over shapes, conformers and spins, with the learned potential OrbMol-v2, 3 runs (3 to 7 atoms): 12 to 39 s each on 4 vCPUs (AMD EPYC, Intel Xeon).", "PBE0-D3(BJ) relaxations and vibrations, in the DFT code, 3 runs (3 to 7 atoms): 11 to 77 s each on 4 vCPUs (AMD EPYC).", "single points in four functionals, with PBE0's charges and bond orders, in the DFT code, 3 runs (3 to 7 atoms): 13 to 30 s each on 4 vCPUs (AMD EPYC).", "CCSD(T) in a triple-zeta basis, and MP2 in a quadruple-zeta one, in the DFT code, 3 runs (3 to 7 atoms): 6 to 16 s each on 4 vCPUs (AMD EPYC).", "PBE0-D3(BJ) single points of the two unrelaxed fragments, in the DFT code (4 atoms): 8 s on 4 vCPUs (AMD EPYC)."]}